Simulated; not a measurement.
{"material": "P6₃/mmc VP(10-10) on P2₁3 RhSi(110)", "family": "joints between two conductors", "design": {"substrate": "RhSi", "film": "VP", "fit": 1}, "method": "One abrupt interface between two stoichiometric slabs in vacuum, at 0 K, with the film strained to the substrate. Indices are on the axes of each space group's standard setting. Each crystal was relaxed beforehand in r²SCAN+rVV10 in VASP. The learned potential PET-MAD ranked its faces and endings, and with D3 chose the arrangement, and but for magnetic metals and some other magnets set the film's thinning and inner displacements and each slab's far face, which DFT holds as they are. r²SCAN+rVV10 in our DFT code (PAW, 480 eV, dipole correction) relaxed up to 6 Å on each side of the interface, and the same atoms of each slab alone, for up to three pairs of endings. The values are those of the pair with the highest work of separation less the cost of its two cuts, which is the potential's less what the bare slabs gain in DFT.", "check_against_measurements": {"summary": "The works were compared with published values for 30 pairs. The 6 pairs of solid elements, whose values rest on estimated surface energies, were 0.27 J/m² off (root mean square), but the 24 of a metal on a carbide, nitride or boride, mostly measured as liquid drops and then raised by 28% (the median by which the solid metals' calculated surface energies exceed their liquids' measured surface tensions), were 1.3 J/m² too high on average, and their differences hardly beat predicting none (1.15 against 1.26 J/m²). The work functions of 41 faces, nearly all of elements, were 0.31 eV off, and 0.11 eV too low on average. Works between other compounds, and the distance, are unchecked. About a fifth of the library was added after this comparison: most of its magnets, ordered alloys and semimetals, every crystal of over 24 atoms, and those with Pr, Nd or a noble gas.", "properties": {"work of separation": {"bar": "missed, with an error in a change of 1.18 J/m², against a bar of 0.45 and 1.44 for predicting no change", "least_change_taken_as_resolved": "1.45 J/m²"}, "contact potential": {"bar": "missed, with an error in a change of 0.41 eV, against a bar of 0.30 and 0.82 for predicting no change", "least_change_taken_as_resolved": "0.45 eV"}}}, "warnings": ["Nothing tests how far the two crystals would react in time, or whether this interface could be grown. Other faces, endings or oxygen contents can give very different values."], "caution": "Some of these results are doubtful; see the notes after them.", "substrate": {"formula": "RhSi", "space_group": "P2_13", "lattice_lengths_A": [4.678, 4.678, 4.678], "face": "(110)", "cells_in_the_ending": 1, "outer_planes_before_relaxing": "Si, RhSi at 0.6 Å, Rh at 1.2 Å, Rh at 1.6 Å", "on_the_relaxed_bare_face": "each element's outermost atom lies at a depth of 0.0 Å for Si and 0.5 Å for Rh", "bare_work_function_eV": 5.11}, "film": {"formula": "VP", "space_group": "P6_3/mmc", "lattice_lengths_A": [3.137, 3.137, 6.195], "face": "(10-10)", "cells_in_the_ending": 1, "outer_planes_before_relaxing": "P, V₂ at 0.9 Å, P at 1.8 Å, P at 2.7 Å", "on_the_relaxed_bare_face": "each element's outermost atom lies at a depth of 0.0 Å for P and 1.1 Å for V", "note": "The lattice lengths are the unstrained crystal's, and the bare levels the strained film's.", "bare_work_function_eV": 4.95}, "fit": "5 cells of VP(10-10) on 3 of RhSi(110), with [1-21-3] along [1-10], in 92.8 Å² and 196 atoms; the film is strained by +0.3% and −4.8% in the plane and +2.5% along its normal", "values": {"work_of_separation_J_per_m2": 2.36, "shortest_distance_across_A": 2.25, "contact_potential_eV": -0.16}, "standard_errors": {}, "definitions": {"work_of_separation_J_per_m2": "The energy to part the interface into two relaxed slabs, with the film still strained.", "shortest_distance_across_A": "The shortest distance between an atom of the substrate and one of the film.", "contact_potential_eV": "The film's work function less the substrate's, on the bare faces that join."}, "search": ["the learned potential PET-MAD, with D3's dispersion, relaxed 32 placings, and has a work of separation of 2.59 J/m² for this one", "RhSi ends, before relaxing and in one cell of its face, in Si, RhSi at 0.6 Å, Rh at 1.2 Å, Rh at 1.6 Å", "VP ends, before relaxing and in one cell of its face, in P, V₂ at 0.9 Å, P at 1.8 Å, P at 2.7 Å"], "other_endings": [], "bonding": "shortest distance across 2.25 Å (P–Rh, the film's atom first); contacts within 1.17 times their covalent radii and 0.7 Å of both atoms' shortest: P–Rh 7.5 per nm² at 2.25–2.77 Å, P–Si 5.4 per nm² at 2.27–2.53 Å, V–Si 11.8 per nm² at 2.45–2.85 Å, V–Rh 5.4 per nm² at 2.82–3.40 Å", "structure": {"cell_A": [[0.0, 6.615, 0.0], [-14.033, 0.0, 0.0], [0.0, 0.0, 40.32]], "symbols": "Si Rh Si Rh Rh Rh Si Si Si Rh Si Rh Rh Rh Si Si Si Rh Si Rh Rh Rh Si Si Si Rh Si Rh Rh Rh Si Si Si Rh Si Rh Rh Rh Si Si Si Rh Si Rh Rh Rh Si Si Si Rh Si Rh Rh Rh Si Si Si Rh Si Rh Rh Rh Si Si Si Rh Si Rh Rh Rh Si Si Si Rh Si Rh Rh Rh Si Si Si Rh Si Rh Rh Rh Si Si Si Rh Si Rh Rh Rh Si Si P V V P P V V P P V V P P V V P P V V P P V V P P V V P P V V P P V V P P V V P P V V P P V V P P V V P P V V P P V V P P V V P P V V P P V V P P V V P P V V P P V V P P V V P P V V P P V V P P V V P", "substrate_atoms": 96, "positions_from_the_learned_potential_A": [[-6.55, 6.53, 6.9], [-8.87, 5.92, 7.43], [-7.54, 3.9, 7.51], [-5.25, 3.37, 8.11], [-7.51, 1.65, 8.3], [-6.59, 5.67, 9.12], [-5.12, 1.1, 8.83], [-8.96, 4.98, 9.64], [-6.61, 3.29, 10.05], [-8.89, 2.64, 10.68], [-7.47, 0.62, 10.67], [-5.14, 6.61, 11.32], [-7.48, 4.95, 11.7], [-6.56, 2.29, 12.3], [-5.11, 4.35, 12.3], [-8.92, 1.65, 12.91], [-6.59, 0.0, 13.35], [-8.9, 5.97, 13.96], [-7.45, 3.92, 13.96], [-5.13, 3.31, 14.6], [-7.45, 1.66, 14.95], [-6.52, 5.62, 15.62], [-5.09, 1.05, 15.64], [-8.91, 4.96, 16.14], [-6.53, 3.36, 16.67], [-8.89, 2.64, 17.16], [-7.39, 0.61, 17.27], [-5.12, 6.6, 17.99], [-7.59, 4.98, 18.21], [-6.51, 2.3, 18.83], [-6.09, 4.87, 19.9], [-9.01, 1.41, 19.2], [-1.87, 6.53, 6.9], [-4.19, 5.92, 7.43], [-2.87, 3.9, 7.51], [-0.57, 3.37, 8.11], [-2.83, 1.65, 8.3], [-1.91, 5.67, 9.12], [-0.44, 1.1, 8.83], [-4.28, 4.98, 9.64], [-1.93, 3.29, 10.05], [-4.21, 2.64, 10.68], [-2.79, 0.62, 10.67], [-0.46, 6.61, 11.32], [-2.8, 4.95, 11.7], [-1.89, 2.29, 12.3], [-0.43, 4.35, 12.3], [-4.25, 1.65, 12.91], [-1.91, 0.0, 13.35], [-4.22, 5.97, 13.96], [-2.77, 3.92, 13.96], [-0.48, 3.32, 14.57], [-2.8, 1.64, 14.95], [-1.92, 5.6, 15.67], [-0.46, 1.03, 15.57], [-4.26, 4.97, 16.34], [-1.94, 3.29, 16.6], [-4.18, 2.68, 17.23], [-2.82, 0.62, 17.35], [-0.46, 0.06, 17.94], [-2.76, 5.02, 18.46], [-1.78, 2.34, 18.88], [-0.5, 4.31, 18.63], [-3.91, 3.26, 19.59], [-11.23, 6.53, 6.9], [-13.55, 5.92, 7.43], [-12.22, 3.9, 7.51], [-9.93, 3.37, 8.11], [-12.19, 1.65, 8.3], [-11.26, 5.67, 9.12], [-9.8, 1.1, 8.83], [-13.63, 4.98, 9.64], [-11.29, 3.29, 10.05], [-13.56, 2.64, 10.68], [-12.15, 0.62, 10.67], [-9.82, 6.61, 11.32], [-12.16, 4.95, 11.7], [-11.24, 2.29, 12.3], [-9.79, 4.35, 12.3], [-13.6, 1.65, 12.91], [-11.26, 0.0, 13.35], [-13.58, 5.97, 13.96], [-12.12, 3.92, 13.96], [-9.8, 3.3, 14.56], [-12.16, 1.66, 14.93], [-11.27, 5.6, 15.54], [-9.79, 1.05, 15.51], [-13.61, 5.01, 16.17], [-11.28, 3.33, 16.56], [-13.58, 2.65, 17.13], [-12.15, 0.61, 17.28], [-9.88, 6.6, 17.72], [-12.24, 5.0, 18.16], [-11.2, 2.41, 18.79], [-9.82, 4.46, 18.68], [-13.45, 1.77, 19.37], [-0.65, 2.3, 33.42], [-13.95, 0.39, 32.29], [-12.61, 2.88, 32.29], [-13.28, 4.95, 31.52], [-13.28, 1.64, 30.5], [-1.36, 0.96, 29.62], [-13.98, 3.64, 29.62], [-0.65, 5.61, 28.67], [-0.65, 2.3, 27.8], [-13.98, 0.32, 26.85], [-12.58, 2.96, 26.85], [-13.28, 4.95, 25.9], [-13.3, 1.64, 25.03], [-1.37, 0.97, 24.04], [-14.0, 3.63, 24.08], [-0.67, 5.59, 23.08], [-0.7, 2.33, 22.23], [-0.02, 0.33, 21.32], [-12.56, 2.95, 21.45], [-13.18, 4.97, 20.38], [-3.46, 3.62, 33.42], [-2.72, 1.72, 32.29], [-1.38, 4.21, 32.29], [-2.05, 6.27, 31.52], [-2.05, 2.96, 30.5], [-4.17, 2.29, 29.62], [-2.75, 4.96, 29.62], [-3.46, 0.32, 28.67], [-3.46, 3.62, 27.8], [-2.75, 1.64, 26.85], [-1.35, 4.29, 26.85], [-2.05, 6.27, 25.9], [-2.05, 2.96, 25.02], [-4.14, 2.3, 24.05], [-2.75, 4.95, 24.08], [-3.49, 0.29, 23.08], [-3.41, 3.66, 22.23], [-2.83, 1.63, 21.35], [-1.35, 4.3, 21.16], [-2.06, 6.41, 20.2], [-6.26, 4.95, 33.42], [-5.53, 3.04, 32.29], [-4.19, 5.53, 32.29], [-4.86, 0.98, 31.52], [-4.86, 4.28, 30.5], [-6.97, 3.61, 29.62], [-5.56, 6.28, 29.62], [-6.26, 1.64, 28.67], [-6.26, 4.95, 27.8], [-5.56, 2.96, 26.85], [-4.16, 5.61, 26.85], [-4.86, 0.98, 25.9], [-4.84, 4.28, 25.03], [-6.94, 3.62, 24.1], [-5.56, 6.26, 24.11], [-6.25, 1.62, 23.17], [-6.21, 4.94, 22.31], [-5.52, 2.94, 21.42], [-4.14, 5.6, 21.19], [-4.89, 0.98, 20.17], [-9.07, 6.27, 33.42], [-8.34, 4.36, 32.29], [-7.0, 0.24, 32.29], [-7.66, 2.3, 31.52], [-7.66, 5.61, 30.5], [-9.78, 4.93, 29.62], [-8.36, 0.99, 29.62], [-9.07, 2.96, 28.67], [-9.07, 6.27, 27.8], [-8.37, 4.28, 26.85], [-6.96, 0.32, 26.85], [-7.67, 2.3, 25.9], [-7.66, 5.6, 25.04], [-9.77, 4.96, 24.12], [-8.37, 0.97, 24.11], [-9.05, 2.99, 23.21], [-9.06, 6.27, 22.29], [-8.37, 4.34, 21.37], [-6.91, 0.3, 21.37], [-7.68, 2.33, 20.77], [-11.88, 0.98, 33.42], [-11.14, 5.69, 32.29], [-9.8, 1.56, 32.29], [-10.47, 3.62, 31.52], [-10.47, 0.32, 30.5], [-12.58, 6.25, 29.62], [-11.17, 2.32, 29.62], [-11.87, 4.29, 28.67], [-11.88, 0.98, 27.8], [-11.17, 5.61, 26.85], [-9.77, 1.64, 26.85], [-10.47, 3.62, 25.9], [-10.48, 0.32, 25.04], [-12.61, 6.27, 24.1], [-11.19, 2.3, 24.1], [-11.88, 4.29, 23.19], [-11.92, 0.95, 22.28], [-11.18, 5.6, 21.45], [-9.79, 1.65, 21.5], [-10.49, 3.61, 20.65]], "relaxed_positions_A": [[-6.55, 6.53, 6.9], [-8.87, 5.92, 7.43], [-7.54, 3.9, 7.51], [-5.25, 3.37, 8.11], [-7.51, 1.65, 8.3], [-6.59, 5.67, 9.12], [-5.12, 1.1, 8.83], [-8.96, 4.98, 9.64], [-6.61, 3.29, 10.05], [-8.89, 2.64, 10.68], [-7.47, 0.62, 10.67], [-5.14, 6.61, 11.32], [-7.48, 4.95, 11.7], [-6.56, 2.29, 12.3], [-5.11, 4.35, 12.3], [-8.92, 1.65, 12.91], [-6.59, 0.0, 13.35], [-8.9, 5.97, 13.96], [-7.45, 3.92, 13.96], [-5.13, 3.31, 14.61], [-7.45, 1.66, 14.97], [-6.52, 5.61, 15.64], [-5.1, 1.04, 15.65], [-8.91, 4.96, 16.14], [-6.54, 3.34, 16.71], [-8.91, 2.62, 17.2], [-7.37, 0.59, 17.29], [-5.1, 6.6, 18.0], [-7.6, 4.98, 18.23], [-6.49, 2.28, 18.9], [-6.09, 4.84, 19.91], [-8.98, 1.36, 19.23], [-1.87, 6.53, 6.9], [-4.19, 5.92, 7.43], [-2.87, 3.9, 7.51], [-0.57, 3.37, 8.11], [-2.83, 1.65, 8.3], [-1.91, 5.67, 9.12], [-0.44, 1.1, 8.83], [-4.28, 4.98, 9.64], [-1.93, 3.29, 10.05], [-4.21, 2.64, 10.68], [-2.79, 0.62, 10.67], [-0.46, 6.61, 11.32], [-2.8, 4.95, 11.7], [-1.89, 2.29, 12.3], [-0.43, 4.35, 12.3], [-4.25, 1.65, 12.91], [-1.91, 0.0, 13.35], [-4.22, 5.97, 13.96], [-2.77, 3.92, 13.96], [-0.48, 3.32, 14.56], [-2.8, 1.64, 14.96], [-1.92, 5.61, 15.69], [-0.46, 1.04, 15.59], [-4.25, 4.96, 16.35], [-1.95, 3.31, 16.6], [-4.18, 2.66, 17.25], [-2.82, 0.61, 17.35], [-0.46, 0.06, 18.0], [-2.79, 5.0, 18.5], [-1.8, 2.36, 18.86], [-0.5, 4.32, 18.67], [-3.92, 3.24, 19.61], [-11.23, 6.53, 6.9], [-13.55, 5.92, 7.43], [-12.22, 3.9, 7.51], [-9.93, 3.37, 8.11], [-12.19, 1.65, 8.3], [-11.26, 5.67, 9.12], [-9.8, 1.1, 8.83], [-13.63, 4.98, 9.64], [-11.29, 3.29, 10.05], [-13.56, 2.64, 10.68], [-12.15, 0.62, 10.67], [-9.82, 6.61, 11.32], [-12.16, 4.95, 11.7], [-11.24, 2.29, 12.3], [-9.79, 4.35, 12.3], [-13.6, 1.65, 12.91], [-11.26, 0.0, 13.35], [-13.58, 5.97, 13.96], [-12.12, 3.92, 13.96], [-9.8, 3.3, 14.56], [-12.17, 1.66, 14.94], [-11.27, 5.6, 15.56], [-9.79, 1.05, 15.53], [-13.62, 5.0, 16.18], [-11.28, 3.31, 16.59], [-13.59, 2.66, 17.15], [-12.15, 0.61, 17.31], [-9.88, 6.58, 17.74], [-12.26, 4.98, 18.17], [-11.19, 2.38, 18.87], [-9.83, 4.43, 18.66], [-13.49, 1.8, 19.39], [-0.64, 2.31, 33.53], [-13.94, 0.4, 32.39], [-12.6, 2.89, 32.39], [-13.27, 4.96, 31.62], [-13.27, 1.65, 30.61], [-1.35, 0.97, 29.72], [-13.96, 3.65, 29.72], [-0.64, 5.62, 28.78], [-0.64, 2.31, 27.91], [-13.97, 0.33, 26.96], [-12.57, 2.97, 26.96], [-13.27, 4.96, 26.01], [-13.3, 1.65, 25.12], [-1.36, 0.98, 24.1], [-13.99, 3.63, 24.16], [-0.67, 5.58, 23.15], [-0.68, 2.34, 22.29], [-0.04, 0.33, 21.39], [-12.54, 2.96, 21.43], [-13.16, 5.03, 20.41], [-3.45, 3.63, 33.53], [-2.71, 1.73, 32.39], [-1.37, 4.22, 32.39], [-2.04, 6.28, 31.62], [-2.04, 2.97, 30.61], [-4.15, 2.3, 29.72], [-2.74, 4.97, 29.72], [-3.44, 0.33, 28.78], [-3.45, 3.63, 27.91], [-2.74, 1.65, 26.96], [-1.34, 4.3, 26.96], [-2.04, 6.28, 26.01], [-2.04, 2.96, 25.11], [-4.12, 2.31, 24.1], [-2.75, 4.96, 24.19], [-3.47, 0.29, 23.14], [-3.4, 3.67, 22.28], [-2.8, 1.62, 21.39], [-1.3, 4.27, 21.12], [-2.05, 6.37, 20.24], [-6.25, 4.96, 33.53], [-5.52, 3.05, 32.39], [-4.18, 5.54, 32.39], [-4.85, 0.99, 31.62], [-4.85, 4.29, 30.61], [-6.96, 3.62, 29.72], [-5.55, 6.3, 29.72], [-6.25, 1.65, 28.78], [-6.25, 4.96, 27.91], [-5.55, 2.97, 26.96], [-4.15, 5.62, 26.96], [-4.85, 0.99, 26.01], [-4.83, 4.28, 25.12], [-6.93, 3.63, 24.16], [-5.54, 6.28, 24.18], [-6.24, 1.61, 23.24], [-6.19, 4.95, 22.37], [-5.5, 2.94, 21.48], [-4.13, 5.61, 21.19], [-4.88, 0.98, 20.18], [-9.06, 6.28, 33.53], [-8.33, 4.37, 32.39], [-6.98, 0.25, 32.39], [-7.65, 2.31, 31.62], [-7.65, 5.62, 30.61], [-9.77, 4.94, 29.72], [-8.35, 1.0, 29.72], [-9.06, 2.97, 28.78], [-9.06, 6.28, 27.91], [-8.36, 4.3, 26.96], [-6.95, 0.33, 26.96], [-7.65, 2.31, 26.01], [-7.65, 5.61, 25.13], [-9.76, 4.96, 24.19], [-8.35, 0.98, 24.19], [-9.05, 2.98, 23.28], [-9.07, 6.29, 22.36], [-8.33, 4.36, 21.49], [-6.9, 0.31, 21.4], [-7.67, 2.35, 20.82], [-11.87, 0.99, 33.53], [-11.13, 5.7, 32.39], [-9.79, 1.57, 32.39], [-10.46, 3.63, 31.62], [-10.46, 0.33, 30.61], [-12.57, 6.26, 29.72], [-11.16, 2.33, 29.72], [-11.86, 4.3, 28.78], [-11.87, 0.99, 27.91], [-11.16, 5.62, 26.96], [-9.76, 1.65, 26.96], [-10.46, 3.63, 26.01], [-10.48, 0.33, 25.13], [-12.6, 6.28, 24.16], [-11.19, 2.31, 24.18], [-11.88, 4.3, 23.26], [-11.92, 0.99, 22.35], [-11.19, 5.63, 21.55], [-9.76, 1.67, 21.53], [-10.45, 3.66, 20.7]], "largest_force_eV_per_A": 0.046}, "notes_on_the_results": {"warnings": ["The joined cell has rearranged, moving an atom of Si in RhSi by 1.6 Å, and another search could end elsewhere."]}, "run_times": ["structure search with the learned potential PET-MAD and D3 (196 atoms): 509 s on 16 vCPUs (AMD EPYC).", "r²SCAN+rVV10 relaxation of a slab in our DFT code, 3 runs (96 to 196 atoms): 187 to 1,278 s each on 16 vCPUs (Intel Xeon).", "r²SCAN+rVV10 single point of a slab in our DFT code, 3 runs (96 to 196 atoms): 94 to 387 s each on 16 vCPUs (AMD EPYC, Intel Xeon)."]}